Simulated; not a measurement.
{"formula": "SrPtCuAs2", "space_group": "P4/nmm", "property": "orbital make-up of the electronic states", "method": {"name": "r²SCAN, with Löwdin's projections of the states", "program": "our DFT code", "known_error": "In our tests on 61 crystals, our DFT code and VASP agreed within 0.05 eV on a centre and 1 point on a share nine times in ten, but another choice of orbitals often changes a share by 10 to 60% of itself, and typically moves a centre by 0.1 eV, or by 0.3 for an early metal's d and 0.7 for a metal's p."}, "notes": ["Our DFT code projects the states on free atoms' orbitals, made orthogonal by Löwdin's method, and our own script averages over energy, so counts and shares are approximate.", "A shell's centre is the mean energy of the middle 80% of its filled states, over all its element's atoms, and its marks are the means around their 10% and 90% points. Its count includes its share of the bonds, so a formally empty shell has one too.", "Energies are from the Fermi level, and states are counted down to −12 eV, or −17 for As 4s and As 4p. A shell may have gaps between its marks, so its centre is a mean and needn't be a level. Weight in a distant band can pull a mark far out, and the centre too.", "Densities of states are of both spins, and are converged to about 5%, except beside narrow peaks and in dips. Those at the Fermi level are averaged over about 0.1 eV, so beside a steep edge they take in its tail.", "The rest of the states lies in shells that aren't named, such as most elements' outer s, or in no orbital, as between the atoms. Most metals' empty p shells aren't projected on, so their neighbours' counts and shares take in part of that weight.", "The empty d shell of Sr is projected on for the shares, and not for the counts.", "The d shell of Sr is wide enough to take in part of the neighbours' states, so its weight at the Fermi level can be too high.", "These states are calculated without spin–orbit coupling, which would split Pt 5d."], "values": {"filled_shells": {"Pt 5d": {"electrons_per_atom": 8.9, "centre_eV": -3.98, "lower_mark_eV": -6.0, "upper_mark_eV": -1.7}, "Cu 3d": {"electrons_per_atom": 9.8, "centre_eV": -2.87, "lower_mark_eV": -3.9, "upper_mark_eV": -1.8}, "As 4s": {"electrons_per_atom": 1.7, "centre_eV": -11.35, "lower_mark_eV": -13.1, "upper_mark_eV": -4.7}, "As 4p": {"electrons_per_atom": 4.0, "centre_eV": -3.74, "lower_mark_eV": -6.5, "upper_mark_eV": -0.8}}, "states_at_the_fermi_level_per_eV_per_atom": 0.25, "mean_states_per_eV_per_atom_in_ranges_from_the_fermi_level": {"−1.5 to 0 eV": 0.48, "−0.3 to 0 eV": 0.29, "0 to 0.3 eV": 0.23, "0 to 1.5 eV": 0.24}, "shares_at_the_fermi_level_percent": {"As 4p": 49, "Pt 5d": 20, "Sr 4d": 11, "Cu 3d": 9, "As 4s": 4, "the rest": 8}, "states_at_the_fermi_level_per_eV_per_atom_of_its_element": {"Sr 4d": 0.14, "Pt 5d": 0.25, "Cu 3d": 0.11, "As 4s": 0.023, "As 4p": 0.31}}, "structure": {"origin_choice": 2, "cell": {"a": 4.402, "c": 10.087}, "sites": [["Sr", "2c", 0.25, 0.25, 0.2469], ["Pt", "2c", 0.25, 0.25, 0.6207], ["Cu", "2a", 0.75, 0.25, 0], ["As", "2b", 0.75, 0.25, 0.5], ["As", "2c", 0.25, 0.25, 0.8716]], "relaxed_in": "r²SCAN", "starting_structure": "a calculated one from the Open Quantum Materials Database"}, "ground_state": {"method": "r²SCAN", "program": "our DFT code", "energy_above_hull_meV_per_atom": 59, "magnetic_order": "none"}, "notes_on_the_results": {"notes": ["Within 1.5 eV of the Fermi level the density of states, per eV and atom and averaged over about 0.1 eV, is highest (0.64) at −0.90 eV. Within 1.5 eV of the Fermi level it is lowest (0.16) at +1.25 eV."]}, "run_times": {"this_property": ["Our DFT code, r²SCAN single point with density of states, 2 runs (10 atoms, 256 k-points, 1,575-point k-mesh for the density of states): 19 s each on 16 vCPUs (AMD EPYC).", "Of these, the runs added for the analysis of the shells (methods run: r²SCAN) used 5.1 vCPU-minutes.", "Of these, the runs added for the analysis of the Fermi level (methods run: r²SCAN) used 5.1 vCPU-minutes.", "A calculation may also rest on runs that weren't added for it."]}}